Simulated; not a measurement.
{"formula": "Cs3LaCe2Te6", "space_group": "C2/m", "property": "effective masses", "method": {"name": "r²SCAN+rVV10 without spin–orbit coupling or phonons, as the bare bands' conductivity masses, averaged over each edge's carriers at 300 K", "program": "The DFT code and BoltzTraP2 26.3.1"}, "notes": ["A carrier's mass is the harmonic mean over directions.", "The distance to the next band is the least at one k-point, among the states within 0.1 eV of the edge.", "Spin–orbit coupling on its heavy atoms can change the masses markedly.", "The moments are held in their order, which a real crystal may have lost at 300 K. Another order, even of nearly the same energy, can halve or double a heavy mass.", "Values are capped at 50 mₑ. A heavier mass is only rough, and the interpolation's noise can make it far too light.", "Coordinates of k are in the reciprocal axes of the conventional cell.", "The remaining notes are on the crystal's structure and ground state.", "r²SCAN leaves the 4f electron of trivalent Ce at the Fermi level, which can make an insulator a metal. A partly filled 4f shell has several states in r²SCAN, and a calculation can end in one that is up to 0.1 eV per atom above the lowest.", "r²SCAN+rVV10 can choose the wrong magnetic order, or give one to a crystal that really has none."], "caution": "Some of these results are doubtful; see the notes after them.", "values": {"electron_mass_mₑ": 24, "electron_masses_by_direction_mₑ": {"along b": 17, "along a": 17, "normal to the ab plane": "over 50"}, "electron_density_of_states_mass_mₑ": 23, "effective_density_of_conduction_states_at_300_K_per_cm3": 2.7e+21, "conduction_bottom_at": "zone-boundary point k = (0, 1, 0.5)", "distance_to_the_next_conduction_band_of_its_spin_eV": 0.0, "hole_mass_mₑ": "over 50", "hole_masses_by_direction_mₑ": {"at 5° from a": "over 50", "along b": "over 50", "at 5° from the normal to the ab plane": "over 50"}, "hole_density_of_states_mass_mₑ": 28, "effective_density_of_valence_states_at_300_K_per_cm3": 3.7e+21, "valence_top_at": "zone-boundary point k = (0, 1, 0)", "distance_to_the_next_valence_band_of_its_spin_eV": 0.82}, "structure": {"cell": {"a": 8.144, "b": 14.105, "c": 9.256, "beta": 107.05}, "sites": [["Cs", "2a", 0, 0, 0], ["Cs", "4g", 0, 0.3341, 0], ["La", "2d", 0, 0.5, 0.5], ["Ce", "4h", 0, 0.1667, 0.5], ["Te", "4i", 0.2301, 0, 0.6972], ["Te", "8j", 0.2337, 0.3322, 0.6975]], "relaxed_in": "r²SCAN+rVV10", "starting_structure": "a calculated one from the Alexandria database"}, "ground_state": {"method": "r²SCAN+rVV10", "program": "dft", "energy_above_hull_meV_per_atom": 0, "magnetic_order": "antiferromagnetic"}, "notes_on_the_results": {"notes": ["Electrons, whose edge lies at the zone-boundary point k = (0, 1, 0.5): 16.9 mₑ along b, 17.1 along a and 160 normal to the ab plane, with a harmonic mean of 24.2. Their density-of-states mass, with all bands and valleys, is 22.9 mₑ. At the edge's own wavevector, the next band of its spin lies 0.05 eV higher. Among the states within 0.1 eV of the edge, that vertical distance falls to zero.", "The valence band comes within 0.02 eV of its top at the zone-boundary point k = (0, 1, 0.5) too.", "Holes, whose edge lies at the zone-boundary point k = (0, 1, 0): 5800 mₑ at 5° from a, 6000 along b and 12000 at 5° from the normal to the ab plane, with a harmonic mean of 7200. Their band comes within 0.02 eV of that edge at the zone-boundary point k = (0, 1, 0.5), where the gap counts as direct. Their density-of-states mass, with all bands and valleys, is 27.7 mₑ. At the edge's own wavevector, the next band of its spin lies 1.11 eV lower. Among the states within 0.1 eV of the edge, that vertical distance falls to about 0.82 eV.", "HSE06 puts the conduction bottom at zone-boundary point k = (0.5, 0.5, −0.5), so the electrons' masses may differ from these.", "HSE06 puts the valence top at Γ, so the holes' masses may differ from these.", "The gap of these bands, 1.07 eV, is well under HSE06's, 2.22, so their edges may be other states than the real ones, or have other shapes.", "The conduction band may be cerium's 4f, which r²SCAN misplaces.", "The remaining notes are on the crystal's structure and ground state.", "Beside the open 4f shell of trivalent Ce, the gap in r²SCAN+rVV10 usually opens at the 4f levels, and one of this size was typically a third of HSE06's in our tests."], "on_the_method": {"known_error": "We have no test on magnets or on bands as narrow as its electrons' and holes', whose masses depend strongly on the functional, and whose real carriers often hop as small polarons."}}, "run_times": {"this_property": ["r²SCAN+rVV10 single point with band energies, 7 runs (12 atoms, 96 k-points, spin-polarised): from 2.5 min (bands at 33 k-points) to 12 min (bands at 201 k-points) on 16 vCPUs (Intel Xeon), summing to 43 min.", "BoltzTraP2, band interpolation and Boltzmann transport (12 atoms, 14 bands, 568 irreducible k-points): 16 s on 4 vCPUs (Intel Xeon).", "Together these used 12 vCPU-hours."]}}